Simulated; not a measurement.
{"layers_of": "Me-amd", "formula": "C4H9N2", "series": "Only the coverage changes.", "abbreviations": {"Me-amd": "N,N'-dimethylacetamidinate, C4H9N2"}, "face": "NiSi(010)", "about": "Part of a network of reactions for the thermal atomic layer deposition of NiSi on itself. The slab was cut from the crystal at rev-vdW-DF2's lattice (a = 5.156, b = 3.364, c = 5.600 Å), and is 6.7 Å thick, with its lowest 40% of atoms held and Ni and Si outermost. In rev-vdW-DF2 its surface energy is 16% above that of the lowest face that was tried, (111), at chemical potentials midway between those of the film's equilibria with its two neighbouring solids. In rev-vdW-DF2's tests of this slab with Cl, CO and an adatom, a finer k-mesh than the energies' moved an energy of adsorption by up to 0.01 eV (0.9%), a wider cell (where the site was the same) by 0.05 eV (3.9%), and more held layers by 0.03 eV (2.3%), where the percentages are of those energies' mean size. Large adsorbates in the wide cell also shift the top atoms sideways, by up to 0.5 Å, which those tests don't cover. ", "method": "Plane-wave PAW DFT in our DFT code. rev-vdW-DF2 made the structures and vibrations, from starts that learned potentials proposed, and r²SCAN+rVV10, optB88-vdW and RPBE are single points on those structures. optB88-vdW is close kin to rev-vdW-DF2, so their agreement shows little. RPBE has no dispersion, so it binds large fragments too weakly, to the slab and to each other. A star marks what is adsorbed. Energies are electronic, with no zero-point energy unless they say so. PET-MAD ran with D3 dispersion. The slab is Ni60Si60, with its lowest 48 atoms held, in a cell of 1.73 nm² by 25 Å, with a dipole correction. Its k-mesh is 2×2 shifted for structures and 3×3 shifted for energies, which are extrapolated from a Gaussian smearing of 0.2 eV. Each energy had a search for lower electronic states. rev-vdW-DF2's also tested for a magnet, and the other methods have spin only where it found one. Each layer is the lowest that was found with every copy whole and touching the slab, and with no atom of the slab over about 1.8 Å from its site. It has to repeat with the cell, so an order that doesn't fit is missed. Copies may not come within bonding distance, of about 1.25 single bonds, except by metal, Si or B atoms, or as bare P. Nothing here tests a layer against breaking up, or against a compound of the film. The cell holds only a few copies, and some counts can't pack evenly in it. So where the binding jumps, and by how much, depends on the cell as well as on the ligand. ", "known_errors": ["Against 9 binding energies of H, O and small molecules on Ru, Rh and Ir, derived from measurements, the mean absolute error was 0.33 eV (29% of the mean size) in rev-vdW-DF2, 0.49 (43%) in r²SCAN+rVV10, 0.33 (29%) in optB88-vdW and 0.29 (25%) in RPBE. In rev-vdW-DF2, all of them were too strong. RPBE's error is mostly that of NH₃ and two alkanes, which it binds too weakly or not at all. In rev-vdW-DF2, 7 differences between them of over 0.2 eV (0.61 on average) were 25% off, and 100% had the right sign. So rev-vdW-DF2 missed our pass mark (0.2 eV and 25%, with differences under 50% off and 85% right in sign). Trends between faces are barely tested. No measured case had a halogen, a precursor or a large ligand, or was on Mo or a compound.", "Against the 7 densest layers seen in vacuum on Ru and Rh, the mean absolute error was 0.10 of a layer (17% of the mean size) in rev-vdW-DF2, 0.14 (23%) in r²SCAN+rVV10, 0.10 (17%) in optB88-vdW and 0.08 (14%) in RPBE. Ours end where one more molecule binds by under 30 kT, partly at assumed temperatures, and Cl's and Br's were 56% and 31% too dense in rev-vdW-DF2, though slow sticking may limit the measured ones. Against 2 measured falls of binding with coverage on Ru, the mean absolute error was 0.18 eV (41% of the mean size) in rev-vdW-DF2, 0.15 (34%) in r²SCAN+rVV10, 0.18 (40%) in optB88-vdW and 0.07 (16%) in RPBE. So rev-vdW-DF2 met our pass mark (20% in the layers, and 0.2 eV and 50% in the falls). No measured case was of a large ligand, or on Mo or a compound.", "For 42 random fragments and faces, a search twice as long from another seed differed by 0.010 eV a copy on average over 216 counts (4% of their mean change with coverage), and 0.24 at worst, where no atom of the slab had moved by over 0.8 Å. Where one had, it was 0.037 eV a copy on average over 69 counts (11% of their mean change with coverage), and 0.23 at worst.", "In 54 random cases with no spin in the narrower cells, VASP's r²SCAN+rVV10 gave the changes in a copy's mean energy with coverage within 0.011 eV of this program's on average (2.4% of their mean size), and 0.05 eV at worst."], "search": "At each count the learned potential PET-MAD began 64 to 96 relaxations, of ordered and random arrangements and of changes to the lowest. Another learned potential also ranked the lowest, with short anneals. DFT relaxed up to 4 of each count, and a lower one may exist.", "reaction": "4 CH4(g) + 2 NH3(g) → Me-amd* + 6.5 H2(g)", "how_to_read": "A further copy's energy is the mean for those added since the row before. Structures have z from the clean slab's highest atom, and leave out H. Distances between copies leave out H.", "clean_face_in_rev-vdW-DF2": {"sides_Å": [[15.23, 0.0], [-4.75, 11.38]], "repeats_of_its_smallest_cell": 6, "work_function_eV": 5.02, "highest_atoms_Å": "Si 7.90 1.00 -1.63; Si 7.28 8.59 -1.63; Si 0.29 1.00 -1.63; Si -0.33 8.59 -1.63; Si 3.78 4.80 -1.63; Si 11.40 4.80 -1.63; Si 8.27 4.17 -1.63; Si 12.39 0.38 -1.63; Si 0.66 4.17 -1.63; Si 4.78 0.38 -1.63; Si 4.15 7.96 -1.63; Si 11.76 7.96 -1.63; Ni 6.05 4.98 -1.65; Ni 10.17 1.19 -1.65; Ni -1.56 4.98 -1.65; Ni 2.56 1.19 -1.65; Ni 1.94 8.78 -1.65; Ni 9.55 8.78 -1.65; Ni 4.78 2.65 -1.65; Ni 4.16 10.24 -1.65; Ni 12.39 2.65 -1.65; Ni -3.46 10.24 -1.65; Ni 0.66 6.44 -1.65; Ni 8.27 6.44 -1.65; Si 6.66 6.65 -0.01; Si 10.78 2.85 -0.01; Si -0.95 6.65 -0.01; Si 3.17 2.85 0.00; Si 2.54 10.44 0.00; Si 10.15 10.44 -0.01; Si 6.39 3.39 0.00; Si 5.76 10.98 0.00; Si -1.22 3.39 0.00; Si -1.85 10.98 0.00; Si 2.27 7.19 0.00; Si 9.88 7.18 0.00; Ni 8.53 2.56 -0.10; Ni 7.90 10.15 -0.10; Ni 0.92 2.56 -0.10; Ni 0.29 10.15 -0.10; Ni 4.41 6.36 -0.10; Ni 12.02 6.36 -0.10; Ni 9.77 4.92 -0.10; Ni 13.89 1.12 -0.10; Ni 2.16 4.92 -0.09; Ni 6.28 1.13 -0.09; Ni 5.65 8.71 -0.10; Ni -1.96 8.71 -0.10"}, "layers": [{"copies": 1, "per_nm²": 0.6, "each_further_copy_eV": {"rev-vdW-DF2": 2.12, "r²SCAN+rVV10": 2.4, "optB88-vdW": 2.01, "RPBE": 4.09, "range": "2.08 eV, 78% of their mean size (0.39 eV without RPBE)", "signs": "agree"}, "in_rev-vdW-DF2": {"copies_by_their_bonds": {"N to 1 Si (×2)": 1}, "bonds_to_the_slab_Å": {"N–Si": "1.85"}, "mean_bader_charge_e": -0.87, "work_function_eV": 3.98, "largest_move_of_a_slab_atom_Å": 0.2, "structure_Å": "C 10.21 2.19 2.66; N 11.30 2.73 1.82; C 12.41 3.17 2.42; C 12.46 3.12 3.93; N 13.47 3.66 1.75; C 14.54 4.33 2.51"}}, {"copies": 2, "per_nm²": 1.2, "each_further_copy_eV": {"rev-vdW-DF2": 2.36, "r²SCAN+rVV10": 2.62, "optB88-vdW": 2.22, "RPBE": 4.5, "range": "2.28 eV, 78% of their mean size (0.40 eV without RPBE)", "signs": "agree"}, "mean_of_all_copies_eV": {"rev-vdW-DF2": 2.24, "r²SCAN+rVV10": 2.51, "optB88-vdW": 2.12, "RPBE": 4.3}, "in_rev-vdW-DF2": {"copies_by_their_bonds": {"N to 1 Si (×2)": 2}, "bonds_to_the_slab_Å": {"N–Si": "1.86"}, "to_the_nearest_other_copy_Å": "4.43", "mean_bader_charge_e": -0.9, "work_function_eV": 3.23, "largest_move_of_a_slab_atom_Å": 0.15, "structure_Å": "C 11.65 3.42 2.53; N 11.10 2.30 1.75; C 10.64 1.22 2.42; C 10.53 1.29 3.92; N 10.30 0.08 1.81; C 9.84 -1.04 2.64; C -5.68 9.72 2.61; N -4.58 10.26 1.79; C -3.48 10.70 2.42; C -3.42 10.60 3.92; N -2.44 11.24 1.76; C -1.37 11.88 2.55"}}, {"copies": 3, "per_nm²": 1.7, "each_further_copy_eV": {"rev-vdW-DF2": 2.59, "r²SCAN+rVV10": 2.88, "optB88-vdW": 2.45, "RPBE": 4.85, "range": "2.40 eV, 75% of their mean size (0.43 eV without RPBE)", "signs": "agree"}, "mean_of_all_copies_eV": {"rev-vdW-DF2": 2.36, "r²SCAN+rVV10": 2.63, "optB88-vdW": 2.23, "RPBE": 4.48}, "in_rev-vdW-DF2": {"copies_by_their_bonds": {"N to 1 Si (×2)": 3}, "bonds_to_the_slab_Å": {"N–Si": "1.86 to 1.87"}, "to_the_nearest_other_copy_Å": "3.45 to 3.83", "mean_bader_charge_e": -0.93, "work_function_eV": 2.65, "largest_move_of_a_slab_atom_Å": 0.21, "structure_Å": "C 6.84 4.37 2.50; N 5.80 3.68 1.72; C 4.76 3.14 2.39; C 4.81 3.08 3.89; N 3.66 2.68 1.77; C 2.59 2.13 2.61; C 10.15 2.45 2.69; N 11.27 2.84 1.83; C 12.40 3.25 2.43; C 12.44 3.27 3.94; N 13.47 3.67 1.75; C 14.56 4.31 2.49; C 3.32 11.08 2.51; N 2.84 9.92 1.76; C 2.53 8.81 2.44; C 2.53 8.85 3.95; N 2.24 7.64 1.84; C 2.04 6.47 2.69"}}, {"copies": 4, "per_nm²": 2.3, "each_further_copy_eV": {"rev-vdW-DF2": 2.82, "r²SCAN+rVV10": 3.12, "optB88-vdW": 2.65, "RPBE": 5.27, "range": "2.62 eV, 76% of their mean size (0.47 eV without RPBE)", "signs": "agree"}, "mean_of_all_copies_eV": {"rev-vdW-DF2": 2.47, "r²SCAN+rVV10": 2.76, "optB88-vdW": 2.33, "RPBE": 4.68}, "in_rev-vdW-DF2": {"copies_by_their_bonds": {"N to 1 Si (×2)": 4}, "bonds_to_the_slab_Å": {"N–Si": "1.86 to 1.88"}, "to_the_nearest_other_copy_Å": "3.25 to 3.41", "mean_bader_charge_e": -0.95, "work_function_eV": 2.22, "largest_move_of_a_slab_atom_Å": 0.21, "structure_Å": "C 7.04 3.73 2.66; N 5.87 3.42 1.82; C 4.79 2.92 2.43; C 4.85 2.61 3.91; N 3.63 2.67 1.79; C 2.49 2.22 2.59; C 10.27 2.19 2.67; N 11.34 2.71 1.81; C 12.44 3.18 2.41; C 12.50 3.14 3.92; N 13.47 3.69 1.73; C 14.53 4.38 2.47; C 3.16 11.08 2.55; N 2.78 9.90 1.78; C 2.46 8.78 2.44; C 2.38 8.83 3.95; N 2.21 7.62 1.83; C 2.03 6.43 2.67; C 5.84 6.79 2.61; N 7.07 6.88 1.81; C 8.15 7.42 2.40; C 8.00 7.98 3.79; N 9.34 7.54 1.79; C 10.49 7.98 2.59"}}, {"copies": 5, "per_nm²": 2.9, "each_further_copy_eV": {"rev-vdW-DF2": 3.02, "r²SCAN+rVV10": 3.42, "optB88-vdW": 2.79, "RPBE": 5.85, "range": "3.06 eV, 81% of their mean size (0.63 eV without RPBE)", "signs": "agree"}, "mean_of_all_copies_eV": {"rev-vdW-DF2": 2.58, "r²SCAN+rVV10": 2.89, "optB88-vdW": 2.42, "RPBE": 4.91}, "in_rev-vdW-DF2": {"copies_by_their_bonds": {"N to 1 Si (×2)": 3, "N to 1 Ni; N to 1 Si": 1, "C to 1 Si; N to 1 Ni and 1 Si; N to 1 Si": 1}, "bonds_to_the_slab_Å": {"C–Si": "1.97", "N–Ni": "1.98 to 2.17", "N–Si": "1.81 to 1.89"}, "to_the_nearest_other_copy_Å": "3.16 to 3.28", "mean_bader_charge_e": -1.13, "work_function_eV": 2.28, "largest_move_of_a_slab_atom_Å": 0.32, "structure_Å": "C 5.94 6.44 2.65; N 7.13 6.70 1.81; C 8.23 7.18 2.42; C 8.15 7.44 3.90; N 9.38 7.44 1.77; C 10.55 7.82 2.58; C 10.96 3.61 2.64; N 10.80 2.39 1.83; C 10.44 1.25 2.44; C 10.06 1.29 3.90; N 10.36 0.07 1.80; C 10.03 -1.11 2.60; C 13.57 -0.15 2.83; N 13.73 1.07 2.05; C 13.88 2.21 2.69; C 13.97 2.27 4.20; N 14.04 3.35 1.98; C 14.45 4.55 2.69; C 7.14 3.39 2.63; N 5.91 3.27 1.83; C 4.82 2.77 2.44; C 4.92 2.34 3.88; N 3.64 2.63 1.81; C 2.46 2.27 2.61; C -0.82 7.84 2.70; N 0.03 7.41 1.58; C 1.40 7.93 1.56; C 2.20 7.43 2.77; N 1.48 9.45 1.45; C 1.41 10.21 2.71"}}, {"copies": 6, "per_nm²": 3.5, "each_further_copy_eV": {"rev-vdW-DF2": 4.1, "r²SCAN+rVV10": 4.33, "optB88-vdW": 3.94, "RPBE": 7.17, "range": "3.23 eV, 66% of their mean size (0.39 eV without RPBE)", "signs": "agree"}, "mean_of_all_copies_eV": {"rev-vdW-DF2": 2.83, "r²SCAN+rVV10": 3.13, "optB88-vdW": 2.68, "RPBE": 5.29}, "in_rev-vdW-DF2": {"copies_by_their_bonds": {"N to 1 Si (×2)": 6}, "bonds_to_the_slab_Å": {"N–Si": "1.89 to 1.93"}, "to_the_nearest_other_copy_Å": "3.10 to 3.16", "mean_bader_charge_e": -0.98, "work_function_eV": 1.75, "largest_move_of_a_slab_atom_Å": 0.28, "structure_Å": "C 1.68 10.37 2.61; N 2.91 10.47 1.83; C 4.03 10.86 2.47; C 4.05 10.93 3.98; N 5.16 11.20 1.82; C 6.29 11.61 2.64; C -5.93 10.37 2.61; N -4.70 10.47 1.83; C -3.58 10.86 2.47; C -3.56 10.93 3.98; N -2.46 11.19 1.82; C -1.32 11.61 2.64; C 6.08 6.22 2.68; N 7.23 6.54 1.83; C 8.36 6.89 2.47; C 8.35 6.83 3.98; N 9.47 7.28 1.82; C 10.70 7.47 2.60; C 7.24 2.75 2.64; N 6.06 3.10 1.86; C 4.89 3.16 2.52; C 4.91 2.99 4.02; N 3.73 3.34 1.86; C 2.61 3.81 2.68; C 3.09 7.47 2.60; N 1.86 7.29 1.82; C 0.75 6.89 2.47; C 0.74 6.84 3.98; N -0.39 6.55 1.83; C -1.53 6.22 2.68; C 14.85 2.76 2.64; N 13.67 3.11 1.86; C 12.50 3.16 2.52; C 12.52 3.00 4.02; N 11.34 3.34 1.86; C 10.22 3.80 2.67"}}, {"copies": 7, "per_nm²": 4.0, "each_further_copy_eV": {"rev-vdW-DF2": 6.29, "r²SCAN+rVV10": 6.69, "optB88-vdW": 6.06, "RPBE": 9.81, "range": "3.75 eV, 52% of their mean size (0.63 eV without RPBE)", "signs": "agree"}, "mean_of_all_copies_eV": {"rev-vdW-DF2": 3.33, "r²SCAN+rVV10": 3.64, "optB88-vdW": 3.16, "RPBE": 5.93}, "in_rev-vdW-DF2": {"copies_by_their_bonds": {"N to 1 Si (×2)": 5, "N to 1 Si": 1, "N to 1 Ni; N to 1 Si": 1}, "bonds_to_the_slab_Å": {"N–Ni": "2.00", "N–Si": "1.85 to 1.97"}, "to_the_nearest_other_copy_Å": "2.73 to 3.02", "mean_bader_charge_e": -0.92, "work_function_eV": 1.9, "largest_move_of_a_slab_atom_Å": 0.42, "structure_Å": "C 5.04 8.68 4.77; N 5.32 9.22 3.46; C 5.83 10.41 3.36; C 6.13 11.23 4.62; N 6.10 11.01 2.16; C 6.69 12.32 2.28; C 7.31 3.46 2.61; N 6.08 3.42 1.83; C 4.90 3.46 2.46; C 4.88 3.36 3.97; N 3.75 3.57 1.78; C 2.63 4.09 2.55; C 2.99 7.62 2.55; N 1.83 7.21 1.77; C 0.77 6.70 2.41; C 0.87 6.39 3.89; N -0.39 6.42 1.78; C -1.51 6.08 2.65; C 14.86 2.72 2.61; N 13.72 3.21 1.84; C 12.57 3.42 2.48; C 12.51 3.36 4.00; N 11.45 3.70 1.81; C 10.32 4.15 2.61; C -5.92 10.32 2.61; N -4.70 10.48 1.82; C -3.63 11.00 2.43; C -3.67 11.13 3.94; N -2.53 11.38 1.76; C -1.52 12.16 2.45; C 6.03 6.43 2.54; N 7.25 6.59 1.74; C 8.36 7.00 2.39; C 8.30 7.07 3.90; N 9.49 7.34 1.76; C 10.72 7.54 2.53; C -0.79 9.22 2.85; N 0.28 9.79 2.06; C 1.35 10.22 2.69; C 1.38 10.33 4.20; N 2.43 10.62 1.98; C 3.20 11.70 2.60"}}], "denser_layers": "The search stopped once further copies bound over 3.5 eV more weakly than a lone one on PET-MAD. Beyond 6 in the cell further copies bind over 3.5 eV more weakly than a lone one in rev-vdW-DF2, so those rows are forced packings. A real layer may saturate well before that.", "whether_the_methods_agree_on_further_copies": {"margin_eV": 0.05, "on_each_member's_sign": {"agree": 7, "disagree": 0}, "on_each_pair's_order": {"agree": 21, "disagree": 0}}, "run_times": ["a search for a fragment's layers with the learned potential PET-MAD (225 atoms): 5,470 s on 16 vCPUs (AMD EPYC).", "anneals by molecular dynamics, and relaxations with a learned potential, and not DFT, 7 runs (135 to 225 atoms): 105 to 164 s each on one shared H100.", "relaxations with a learned potential, and not DFT, 7 runs (135 to 225 atoms): 2 to 3 s each on one shared H100.", "rev-vdW-DF2 relaxation of a slab in our DFT code, 26 runs (120 to 225 atoms): 128 to 2,267 s each on 16 vCPUs (AMD EPYC, Intel Xeon).", "a run of our DFT code that needed more memory (135 atoms): 574 s on 16 vCPUs (AMD EPYC).", "rev-vdW-DF2 single point on a slab in our DFT code, with a search for lower electronic states, 3 runs (135 to 225 atoms): 602 to 1,006 s each on 32 vCPUs (Intel Xeon).", "r²SCAN+rVV10 single point on a slab in our DFT code, with a search for lower electronic states, 6 runs (120 to 195 atoms): 312 to 581 s each on 16 vCPUs (AMD EPYC, Intel Xeon).", "optB88-vdW single point on a slab in our DFT code, with a search for lower electronic states, 6 runs (120 to 195 atoms): 106 to 238 s each on 16 vCPUs (AMD EPYC, Intel Xeon).", "RPBE single point on a slab in our DFT code, with a search for lower electronic states, 6 runs (120 to 195 atoms): 86 to 169 s each on 16 vCPUs (AMD EPYC, Intel Xeon).", "rev-vdW-DF2 single point on a slab in our DFT code, with a search for lower electronic states, 6 runs (120 to 195 atoms): 95 to 1,318 s each on 16 vCPUs (AMD EPYC, Intel Xeon).", "r²SCAN+rVV10 single point on a slab in our DFT code, with a search for lower electronic states, 2 runs (210 to 225 atoms): 178 to 315 s each on 32 vCPUs (AMD EPYC, Intel Xeon).", "optB88-vdW single point on a slab in our DFT code, with a search for lower electronic states, 2 runs (210 to 225 atoms): 91 to 224 s each on 32 vCPUs (Intel Xeon).", "RPBE single point on a slab in our DFT code, with a search for lower electronic states, 2 runs (210 to 225 atoms): 63 to 137 s each on 32 vCPUs (AMD EPYC, Intel Xeon)."]}